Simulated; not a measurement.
{"subject": "Diffusion of one Ru adatom at an A step (with a square microfacet), with Sb in every third site of its edge, of Ru(0001)", "series": ["Ru adatoms at an A step (with a square microfacet) of Ru(0001), with a solute in its edge, in which the solute changes"], "substrate": "The cell has Ru₁₀₇Sb and one adatom, in 8.07 × 19.12 Å at 90°, and is 24.5 Å high. It was cut from the hcp crystal (a = 2.691 Å in PBEsol, and r²SCAN+rVV10's c/a of 1.577), with close-packed rows along x, and its lowest 54 atoms are held. The slab is the vicinal (1 0 -1 8) face, whose straight steps have no kinks and lie only four or five rows apart. The added element's arrangement is a chosen model, and wasn't compared with others, such as mixed, clustered or misfitted ones. The clean slab was relaxed in each semilocal method, also from one random shake, which found nothing lower by over 0.02 eV. No other reconstruction was tried, whatever the real face does.", "method": {"PBEsol": "Plane-wave PAW in the DFT code, with a cutoff of 420 eV (the middle of a smooth one), 4 × 2 k-points shifted off Γ, Gaussian smearing of 0.15 eV extrapolated to zero, and a dipole correction. Spin is collinear, with a free moment. Each site and saddle is converged to 0.03 eV/Å on DFT's own forces, and each saddle's DFT curvature along its path is negative or nearly zero, unless a doubt says otherwise. Forces had an SCF tolerance of 1e-6 eV an atom, which is looser than the default. Each energy had the default, and the program's search for lower electronic states. In a magnetic slab that search keeps the order of the slab's moments.", "r²SCAN+rVV10": "Converged in the same way at its own lattice constant (+0.2%), with a cutoff of 450 eV. PBEsol's points didn't give its barriers, so it had a search of its own, from those paths.", "RPBE": "Converged in the same way at its own lattice constant (+1.6%), with a cutoff of 420 eV. Its points began at PBEsol's, and it had no search of its own for other sites or paths.", "search": "The learned potential PET-MAD-S v1.6.0 and then PET-OMAD-S v1.0.0, corrected to this case's 69 PBEsol points, proposed the structures. From 31 unlike places it found 14 sites and traced 12 paths between sites, and 6 exchanges with one surface atom, of which DFT followed the lowest if it came within about 0.6 eV of the hops. Every energy here is DFT's, but which sites a saddle joins, and the stability of each point in other directions, rest on that corrected potential.", "left_out": "The energies have no zero-point or thermal part, and no spin–orbit coupling. The cell is neutral, and the surface has no defects but those named."}, "known_errors": ["Against 5 measured barriers along steps, r²SCAN+rVV10's median error is 35% (0.27 eV), and against 10 measured Ehrlich–Schwoebel barriers it is 0.15 eV (120% of their mean size), with 0.68 eV the worst. PBEsol's are 39% and 136%, and RPBE's 30% and 98%. Always guessing the median measured value would err by 18% and 0.05 eV (44%), so both miss our marks. It was noticed afterwards that one measured descent probably counts from a trap at the step's brink. Counted so, r²SCAN+rVV10's median error falls to 0.10 eV (85%), which still misses. Real steps have kinks, at which descent can be easier. On flat faces, mostly of metals, r²SCAN+rVV10's barriers have a median error of 26% against 87 measurements, which misses our mark of 20%.", "Against 26 measured adsorption energies of metal atoms, nearly all on metals, r²SCAN+rVV10's median error is 26% (0.53 eV; always guessing the measured median gives 15%), and it binds too strongly in 21. That misses our mark of 10%.", "A harder search from other starts, begun on another potential, was made for 7 random cases of this sort (1 slower one had not ended, and may do worse). It changed none of 27 barriers by over 0.03 eV, and 1 more had a value in only one of the searches. Rearranged structures are only met by chance, and it met one over 0.1 eV below the usual search's lowest in none of those cases.", "In 4 random cases at steps, one more layer with a finer k-mesh and more vacuum changed barriers by a mean of 0.02 eV (4% of their mean size) and at most 0.05 eV, and adsorption energies by a mean of 0.01 eV (1% or less of their mean size) and at most 0.01 eV. It changed one case's Ehrlich–Schwoebel barriers by more, from +0.09 to -0.06 eV by a hop, and from -0.07 to -0.16 by exchange. Wider terraces weren't tried. "], "meanings": "An adsorption energy is from the clean slab and the free atom, and is negative where the atom binds. The terrace's hop runs along the step, between the first and second rows behind the edge's own. A barrier for descending counts from the lowest site at the brink, or from the terrace's if the brink has none. An Ehrlich–Schwoebel barrier is the descent's saddle less that of the terrace's hop. In an exchange the adatom takes the place of an atom of the edge, and pushes it out to the step's foot. Exchange on the terrace and along the foot isn't covered, though on some (100) faces it is the terrace's easier move.", "doubts": ["Some of these results are doubtful; see the notes after them."], "energies_eV": {"barrier for hopping on the terrace": {"r²SCAN+rVV10": 0.474}, "barrier for hopping along the step's foot": {"PBEsol": 1.664, "r²SCAN+rVV10": 1.36, "RPBE": 1.414}, "barrier for descending by a hop": {"PBEsol": 1.055, "r²SCAN+rVV10": 0.781, "RPBE": 0.801}, "barrier for descending by exchange": {"PBEsol": 0.438, "r²SCAN+rVV10": 0.436, "RPBE": 0.448}, "adsorption energy at the step's foot": {"PBEsol": -7.345, "r²SCAN+rVV10": -6.296, "RPBE": -5.646}, "adsorption energy in the rearranged structure": {"PBEsol": -7.968}}, "agreement_between_methods": ["The barrier for hopping along the step's foot spans 0.304 eV among these 3 methods, or 21% of their mean size.", "The adsorption energy at the step's foot spans 1.699 eV among these 3 methods, or 26% of their mean size.", "Of descent by a hop and descent by exchange, descent by exchange is lower in PBEsol, r²SCAN+rVV10 and RPBE."], "rates_per_second": {"about": "At 25, 100, 250 and 400 °C, for crossing one copy of that saddle from the site that its barrier counts from, by transition-state theory with no tunnelling or recrossing. Every method takes PBEsol's prefactors, which treat the adatom alone, on a held slab, as a quantum harmonic oscillator. The prefactors haven't been checked against measurements, and an error of 0.1 eV in a barrier changes a rate 49-fold at 25 °C and 5.6-fold at 400 °C.", "hopping on the terrace": {"prefactor": "3.3e12, 3.2e12, 3.2e12, 3.2e12 (from vibrations of 3.5, 3.7 and 6.7 THz at the site, and 4.3 and 6.2 THz across the saddle)", "PBEsol": "6.8e-1, 2.4e2, 1.9e5, 7.8e6", "r²SCAN+rVV10": "3.2e4, 1.3e6, 8.7e7, 9.1e8", "RPBE": "7.6e0, 1.7e3, 7.6e5, 2.3e7", "fastest_over_slowest": "4.6e4, 5.3e3, 4.6e2, 1.2e2"}, "hopping along the step's foot": {"prefactor": "7.1e12, 7.0e12, 6.9e12, 6.9e12 (from vibrations of 4.0, 4.1 and 6.1 THz at the site, and 2.7 and 5.4 THz across the saddle)", "PBEsol": "5.3e-16, 2.4e-10, 6.5e-4, 2.4e0", "r²SCAN+rVV10": "7.3e-11, 3.0e-6, 5.5e-1, 4.5e2", "RPBE": "8.9e-12, 5.6e-7, 1.7e-1, 1.8e2", "fastest_over_slowest": "1.4e5, 1.3e4, 8.5e2, 1.9e2"}, "descending by a hop": {"prefactor": "4.4e12, 4.4e12, 4.4e12, 4.3e12 (from vibrations of 3.1, 3.2 and 6.4 THz at the site, and 2.7 and 5.4 THz across the saddle)", "PBEsol": "6.5e-6, 2.5e-2, 3.0e2, 5.5e4", "r²SCAN+rVV10": "2.8e-1, 1.2e2, 1.3e5, 6.2e6", "RPBE": "1.3e-1, 6.7e1, 8.4e4, 4.4e6", "fastest_over_slowest": "4.3e4, 5.0e3, 4.4e2, 1.1e2"}, "descending by exchange": {"prefactor": "3.3e12, 3.2e12, 3.2e12, 3.2e12 (assumed to be that for hopping on the terrace, so these rates may be tenfold off or more)", "PBEsol": "1.3e5, 3.9e6, 1.9e8, 1.7e9", "r²SCAN+rVV10": "1.4e5, 4.2e6, 2.0e8, 1.8e9", "RPBE": "8.7e4, 2.9e6, 1.6e8, 1.4e9", "fastest_over_slowest": "1.6, 1.5, 1.3, 1.2"}}, "sites_and_saddles_in_PBEsol": {"terrace site": {"nearest_neighbours_A": "1 Ru at 2.32, 2 Ru at 2.37", "distance_beyond_the_edge's_row_A": -3.11, "height_over_the_edge's_row_A": 1.73, "most_displaced_atom_of_the_slab": "Ru, by 0.17 Å", "adatom's_Bader_charge_e": -0.06, "adatom's_Hirshfeld_moment_muB": 0.0, "change_in_the_work_function_eV": -0.27, "atoms_around_the_adatom_A": "Ru 0.00 0.00 0.00; Ru 0.00 -1.21 -1.98; Ru 1.45 1.24 -1.39; Ru -1.45 1.24 -1.39; Ru 2.69 -1.03 -1.99; Ru -2.69 -1.03 -1.99; Sb 0.00 3.65 -0.71; Ru 0.00 0.95 -3.66"}, "saddle on the terrace": {"nearest_neighbours_A": "1 Ru at 2.28, 1 Ru at 2.29, 1 Ru at 2.60", "distance_beyond_the_edge's_row_A": -3.49, "height_over_the_edge's_row_A": 1.68, "most_displaced_atom_of_the_slab": "Ru, by 0.37 Å", "adatom's_Bader_charge_e": -0.06, "adatom's_Hirshfeld_moment_muB": 0.0, "change_in_the_work_function_eV": -0.22, "adatom's_rough_share_of_the_motion_along_the_path": 0.87, "atoms_around_the_adatom_A": "Ru 0.00 0.00 0.00; Ru 0.55 1.81 -1.27; Ru -1.04 -0.84 -1.86; Ru 1.76 -0.73 -1.77; Ru -2.28 1.63 -1.33; Ru 3.15 1.57 -1.35; Ru 0.38 -2.96 -2.38; Ru -0.93 1.30 -3.51; Ru -0.98 3.85 -0.88; Ru 0.38 -0.95 -4.02; Ru 1.74 1.32 -3.54; Ru -3.68 -0.64 -1.89"}, "site at the brink": {"energy_over_the_terrace_site_eV": 0.306, "nearest_neighbours_A": "2 Ru at 2.36, 1 Ru at 2.38", "distance_beyond_the_edge's_row_A": -0.72, "height_over_the_edge's_row_A": 1.78, "most_displaced_atom_of_the_slab": "Ru, by 0.16 Å", "adatom's_Bader_charge_e": -0.07, "adatom's_Hirshfeld_moment_muB": 0.28, "cell's_moment_muB": 0.38, "change_in_the_work_function_eV": -0.26, "atoms_around_the_adatom_A": "Ru 0.00 0.00 0.00; Ru -1.36 1.15 -1.55; Ru 1.36 1.15 -1.55; Ru 0.00 -1.20 -2.06; Ru 2.67 -1.14 -2.05; Ru -2.67 -1.14 -2.05; Ru 0.00 0.90 -3.71"}, "saddle of the descent by a hop": {"energy_over_the_terrace_site_eV": 1.361, "nearest_neighbours_A": "2 Ru at 2.32", "distance_beyond_the_edge's_row_A": 0.87, "height_over_the_edge's_row_A": 1.76, "most_displaced_atom_of_the_slab": "Ru, by 0.05 Å", "adatom's_Bader_charge_e": 0.02, "adatom's_Hirshfeld_moment_muB": 1.58, "cell's_moment_muB": 1.73, "change_in_the_work_function_eV": -0.27, "adatom's_rough_share_of_the_motion_along_the_path": 0.9, "atoms_around_the_adatom_A": "Ru 0.00 0.00 0.00; Ru -1.31 -0.45 -1.87; Ru 1.31 -0.45 -1.87; Ru 0.00 -2.59 -2.39; Ru -1.34 1.66 -3.53; Ru 1.35 1.66 -3.53; Ru 0.00 -0.64 -4.07"}, "saddle of the descent by exchange": {"energy_over_the_terrace_site_eV": 0.744, "nearest_neighbours_A": "1 Ru at 2.30, 1 Ru at 2.35, 1 Ru at 2.48", "distance_beyond_the_edge's_row_A": -1.02, "height_over_the_edge's_row_A": 1.5, "most_displaced_atom_of_the_slab": "Ru, by 0.58 Å", "adatom's_Bader_charge_e": -0.08, "adatom's_Hirshfeld_moment_muB": 0.0, "change_in_the_work_function_eV": -0.17, "adatom's_rough_share_of_the_motion_along_the_path": 0.41, "atoms_around_the_adatom_A": "Ru 0.00 0.00 0.00; Ru 0.23 1.90 -1.27; Ru -1.26 -0.98 -1.72; Ru 1.52 -1.01 -1.67; Ru -2.36 1.28 -1.17; Sb 2.98 1.38 -0.93; Ru -1.15 1.12 -3.32; Ru 1.54 1.12 -3.38; Ru 0.19 -3.16 -2.25; Ru 0.18 -1.15 -3.90"}, "site at the step's foot": {"nearest_neighbours_A": "2 Ru at 2.45, 2 Ru at 2.56, 1 Ru at 2.59", "distance_beyond_the_edge's_row_A": 2.3, "height_over_the_edge's_row_A": -0.11, "most_displaced_atom_of_the_slab": "Ru, by 0.07 Å", "adatom's_Bader_charge_e": -0.03, "adatom's_Hirshfeld_moment_muB": 0.0, "change_in_the_work_function_eV": -0.07, "atoms_around_the_adatom_A": "Ru 0.00 0.00 0.00; Ru 1.40 -0.17 -2.00; Ru -1.40 -0.17 -2.00; Ru -1.26 -2.19 -0.39; Ru 1.26 -2.19 -0.39; Ru 0.00 2.10 -1.52; Ru 0.00 -2.46 -2.54; Ru 2.70 2.11 -1.57; Ru -2.70 2.11 -1.57; Ru 0.00 1.05 -3.93"}, "saddle along the step's foot": {"energy_over_the_terrace_site_eV": 0.362, "nearest_neighbours_A": "1 Ru at 2.40, 1 Ru at 2.52, 1 Ru at 2.59, 1 Sb at 2.76", "distance_beyond_the_edge's_row_A": 2.98, "height_over_the_edge's_row_A": -0.12, "most_displaced_atom_of_the_slab": "Sb, by 0.12 Å", "adatom's_Bader_charge_e": -0.01, "adatom's_Hirshfeld_moment_muB": 1.27, "cell's_moment_muB": 1.62, "change_in_the_work_function_eV": -0.14, "adatom's_rough_share_of_the_motion_along_the_path": 0.91, "atoms_around_the_adatom_A": "Ru 0.00 0.00 0.00; Ru -0.08 -0.81 -2.26; Ru 1.27 1.42 -1.66; Ru -1.41 1.40 -1.66; Sb -0.07 -2.75 -0.19; Ru 2.62 -0.81 -2.15; Ru -2.77 -0.81 -2.16; Ru -0.07 3.73 -1.21; Ru 2.69 -2.94 -0.54; Ru -2.83 -2.94 -0.54"}, "rearranged structure": {"energy_over_the_terrace_site_eV": -1.924, "nearest_neighbours_A": "1 Ru at 2.52, 1 Ru at 2.54, 1 Ru at 2.57, 1 Ru at 2.59, 1 Ru at 2.68, 1 Ru at 2.69, 1 Ru at 2.70, 1 Sb at 2.75", "distance_beyond_the_edge's_row_A": -0.02, "height_over_the_edge's_row_A": -0.0, "most_displaced_atom_of_the_slab": "Sb, by 2.62 Å, with its neighbours 2 Ru at 2.72, 2 Ru at 2.75, 1 Ru at 2.76 Å", "adatom's_Bader_charge_e": -0.09, "adatom's_Hirshfeld_moment_muB": 0.0, "change_in_the_work_function_eV": 0.02, "atoms_around_the_adatom_A": "Ru 0.00 0.00 0.00; Ru -1.34 -0.17 -2.13; Ru 1.35 -0.18 -2.14; Ru 1.35 -2.13 -0.49; Ru -1.35 -2.15 -0.49; Ru -0.03 2.11 -1.65; Ru -2.69 0.00 -0.01; Ru 2.70 0.00 0.00; Sb 1.35 2.30 0.69; Ru 0.00 -2.45 -2.67; Ru -2.68 2.13 -1.63; Ru 2.74 2.11 -1.65; Ru 0.00 1.06 -4.04"}}, "clean_surface": {"work_function_eV": {"PBEsol": 4.82, "r²SCAN+rVV10": 4.81, "RPBE": 4.54}, "largest_Hirshfeld_moment_of_an_atom_muB": {"PBEsol": 0.0, "r²SCAN+rVV10": 1.01, "RPBE": 0.0}}, "free_atom": {"moment_muB": {"PBEsol": 4.0, "r²SCAN+rVV10": 4.0, "RPBE": 4.0}}, "notes_on_the_results": {"doubts": ["The search met a structure in which the atom has gone beneath the surface, or displaced or reacted with its atoms, and which is 0.62 eV lower in PBEsol. So any barriers are those of a metastable adatom, and the barrier to that structure, which wasn't calculated, may be lower.", "The separate search in r²SCAN+rVV10 gave a lower barrier for hopping on the terrace. Its saddle isn't quite PBEsol's, so the difference may be a missed path's, and not the functional's.", "For the saddle on the terrace and saddle of the descent by exchange, the program warned in r²SCAN+rVV10 that it couldn't confirm the electronic state as the lowest.", "The methods give the adatom unlike spins at its lowest site, with 0.0 μB in PBEsol, 1.1 μB in r²SCAN+rVV10 and 0.0 μB in RPBE.", "The clean slab is magnetic in r²SCAN+rVV10 (up to 1.01 μB on an atom), but not in PBEsol and RPBE. That magnetism may be an error of the functional, which its values then carry."]}, "run_times": ["r²SCAN+rVV10 relaxation of a bulk metal in the DFT code (2 atoms): 12 s on 8 vCPUs (AMD EPYC).", "r²SCAN+rVV10 relaxation of a clean slab (108 atoms): 5,744 s on 16 vCPUs (AMD EPYC).", "PBEsol relaxation of a bulk metal in the DFT code (2 atoms): 8 s on 8 vCPUs (AMD EPYC).", "PBEsol relaxation of a clean slab, 2 runs (108 atoms): 390 to 808 s each on 16 vCPUs (AMD EPYC).", "search for sites and paths on the learned potential PET-MAD-S v1.6.0 (109 atoms): 1,184 s on 8 vCPUs (AMD EPYC).", "PBEsol single points that steer the search in the DFT code, 15 runs (109 atoms): 197 to 1,442 s each on 16 vCPUs (AMD EPYC, Intel Xeon).", "search for sites and paths on the learned potential PET-OMAD-S v1.0.0, corrected to the DFT points so far, 10 runs (109 atoms): 254 to 1,051 s each on 8 vCPUs (AMD EPYC, Intel Xeon).", "PBEsol points that settle a minimum, and its search for lower states, in the DFT code, 5 runs (109 atoms): 718 to 1,859 s each on 16 vCPUs (AMD EPYC, Intel Xeon).", "PBEsol points that settle a saddle, and its search for lower states, in the DFT code, 6 runs (109 atoms): 883 to 2,274 s each on 16 vCPUs (AMD EPYC, Intel Xeon).", "PBEsol single point of a clean slab, with the search for lower states, in the DFT code (108 atoms): 785 s on 16 vCPUs (AMD EPYC).", "PBEsol states of a free atom in the DFT code (1 atoms): 14 s on 8 vCPUs (AMD EPYC).", "PBEsol single points for the adatom's vibrations in the DFT code, 6 runs (109 atoms): 367 to 1,393 s each on 16 vCPUs (AMD EPYC, Intel Xeon).", "r²SCAN+rVV10 single point of a clean slab, with the search for lower states, in the DFT code (108 atoms): 9,316 s on 16 vCPUs (Intel Xeon).", "r²SCAN+rVV10 states of a free atom in the DFT code (1 atoms): 40 s on 8 vCPUs (AMD EPYC).", "r²SCAN+rVV10 points that settle a minimum, and its search for lower states, in the DFT code, 3 runs (109 atoms): 2,835 to 3,496 s each on 32 vCPUs (AMD EPYC).", "r²SCAN+rVV10 points that settle a saddle, and its search for lower states, in the DFT code, 4 runs (109 atoms): 2,787 to 10,324 s each on 32 vCPUs (AMD EPYC, Intel Xeon).", "RPBE relaxation of a bulk metal in the DFT code (2 atoms): 8 s on 8 vCPUs (AMD EPYC).", "RPBE relaxation of a clean slab, 2 runs (108 atoms): 376 to 808 s each on 16 vCPUs (AMD EPYC, Intel Xeon).", "RPBE single point of a clean slab, with the search for lower states, in the DFT code (108 atoms): 1,334 s on 16 vCPUs (Intel Xeon).", "RPBE states of a free atom in the DFT code (1 atoms): 16 s on 8 vCPUs (AMD EPYC).", "RPBE points that settle a minimum, and its search for lower states, in the DFT code, 3 runs (109 atoms): 599 to 1,434 s each on 16 vCPUs (AMD EPYC, Intel Xeon).", "RPBE points that settle a saddle, and its search for lower states, in the DFT code, 4 runs (109 atoms): 832 to 1,073 s each on 16 vCPUs (AMD EPYC, Intel Xeon).", "PBEsol points that settle a saddle, and its search for lower states, in the DFT code (109 atoms): 50 s on one H100.", "r²SCAN+rVV10 points that settle a saddle, and its search for lower states, in the DFT code, 10 runs (109 atoms): 208 to 427 s each on one H100.", "r²SCAN+rVV10 single points that steer the search in the DFT code, 14 runs (109 atoms): 50 to 232 s each on one H100.", "search for sites and paths on the learned potential PET-OMAD-S v1.0.0, corrected to the DFT points so far, 5 runs (109 atoms): 304 to 460 s each on 16 vCPUs (AMD EPYC, Intel Xeon).", "r²SCAN+rVV10 points that settle a minimum, and its search for lower states, in the DFT code, 3 runs (109 atoms): 190 to 301 s each on one H100.", "RPBE points that settle a saddle, and its search for lower states, in the DFT code (109 atoms): 76 s on one H100.", "RPBE points that settle a minimum, and its search for lower states, in the DFT code (109 atoms): 51 s on one H100."]}